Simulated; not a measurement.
{"formula": "BaCd3Br8", "space_group": "R-3m", "property": "band gap", "method": {"name": "HSE06, without phonons or spin–orbit coupling, but for the values that name the coupling", "program": "dft", "known_error": "In our tests on 31 oxides and halides of Zn, Cd, Ga, In, Ge, Sn or Sb, HSE06's gap was nearly always narrower than the measured one, by 0.55 eV on average."}, "notes": ["Coordinates of k are in the reciprocal axes of the conventional cell."], "structure": {"cell": {"a": 8.423, "c": 18.663}, "sites": [["Ba", "3a", 0, 0, 0], ["Cd", "9e", 0.5, 0, 0], ["Br", "6c", 0, 0, 0.2501], ["Br", "18h", 0.1478, 0.8522, 0.5826]], "relaxed_in": "r²SCAN+rVV10", "starting_structure": "a calculated one from the Alexandria database"}, "values": {"band_gap_eV": 3.72, "gap_type": "indirect", "valence_top_at": "zone-boundary point k = (0, 0.5, 1)", "conduction_bottom_at": "Γ", "least_direct_gap_eV": 3.77, "least_direct_gap_at": "Γ", "band_gap_with_spin_orbit_eV": 3.65}, "ground_state": {"method": "r²SCAN+rVV10", "program": "dft", "energy_above_hull_meV_per_atom": 86, "band_gap_eV": 3.06, "magnetic_order": "none"}, "notes_on_the_results": {"notes": ["The gap with spin–orbit coupling is HSE06's, less the 0.07 eV that the coupling takes from the gap in r²SCAN on this structure.", "In r²SCAN the coupling makes the gap direct."]}, "run_times": {"this_property": ["HSE06 single point with band energies (12 atoms, 16 k-points, bands at 2 k-points): 28 s on 16 vCPUs (Intel Xeon).", "r²SCAN single point, 2 runs (12 atoms): 9 s (3×3×3 k-mesh) and 15 s (98 k-points) on 4 vCPUs (Intel Xeon).", "r²SCAN single point with band energies, 2 runs (12 atoms, 3×3×3 k-mesh): 14 s (bands at 17 k-points) and 21 s (bands at 43 k-points) on 4 vCPUs (Intel Xeon).", "r²SCAN+SOC single point with band energies (12 atoms, 3×3×3 k-mesh, with a search for the band edges over many further k-points): 16 s on 16 vCPUs (Intel Xeon).", "Together these used 16 vCPU-minutes.", "Of these, the runs added for a study of the band edges with spin–orbit coupling (methods run: r²SCAN, r²SCAN+SOC) used 8.2 vCPU-minutes.", "A calculation may also rest on runs that weren't added for it."]}}